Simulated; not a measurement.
{"formula": "CsTi2Cl7", "space_group": "P2/c", "property": "relaxed structure and formation energy", "method": {"name": "r²SCAN+U+rVV10 (U = 1.4 eV on Ti)", "program": "dft", "known_error": "On oxides and halides with a U in our tests, it missed measured formation enthalpies by 0.03 eV per atom and volumes by 2% on average. Its competing phases and elements may have used any of our builds. Put on one zero, their energies agreed within 0.13 meV per atom in nine of ten, but about one magnetic run in fifty ended in another state."}, "notes": ["The hull is built from a list of measured and predicted phases of these elements, in the same method. Most of those were relaxed by a learned potential and then loosely by DFT, which in a few left the potential's cell as it was.", "The energies of the metals with a U, and of O₂, F₂ and Cl₂, each have a shift that is fitted to measured formation enthalpies.", "A label such as Cl1 counts that element's sites, in the structure's order.", "The formation energy is relative to bcc Cs, Ti's fitted energy and Cl₂'s fitted energy.", "Its gap is called direct or indirect in the zone of the magnetic cell, which is twice as large as the crystal's primitive cell and folds its bands.", "In our tests on five chlorides and bromides, the gap in r²SCAN with a U was up to 1.5 eV too narrow.", "r²SCAN+U+rVV10 can choose the wrong magnetic order, or give one to a crystal that really has none.", "A U can give moments to a compound with one d electron that really has none, as it does the metal SrVO₃, and VO₂, whose ions really pair."], "caution": "Some of these results are doubtful; see the notes after them.", "structure": {"cell": {"a": 6.916, "b": 6.232, "c": 12.014, "beta": 92.28}, "sites": [["Cs", "2e", 0, 0.1239, 0.25], ["Ti", "4g", 0.4281, 0.2593, 0.5683], ["Cl", "2f", 0.5, 0.9217, 0.25], ["Cl", "4g", 0.1356, 0.377, 0.6237], ["Cl", "4g", 0.2746, 0.0821, 0.9972], ["Cl", "4g", 0.383, 0.4245, 0.3822]], "relaxed_in": "r²SCAN+U+rVV10 (U = 1.4 eV on Ti)", "before_relaxation": {"source": "a measured one from the Crystallography Open Database", "space_group": "P2/c", "cell": {"a": 7.008, "b": 6.226, "c": 12, "beta": 92.18}, "sites": [["Cs", "2e", 0, 0.1289, 0.25], ["Ti", "4g", 0.4283, 0.2598, 0.5681], ["Cl", "2f", 0.5, 0.9176, 0.25], ["Cl", "4g", 0.1409, 0.3743, 0.6229], ["Cl", "4g", 0.2796, 0.0811, 0.997], ["Cl", "4g", 0.3863, 0.425, 0.383]]}}, "values": {"formation_energy_eV_per_atom": -2.041, "energy_above_hull_meV_per_atom": 0, "band_gap_eV": 1.92, "gap_is_direct": false, "least_direct_gap_eV": 1.94, "density_g_per_cm3": 3.06, "volume_Å3_per_atom": 25.87, "magnetic_order": "antiferromagnetic", "kind_of_order_is_decided_in_this_method": false, "net_moment_μB_per_formula_unit": 0.0, "dimensions_of_bonding": 3, "is_polar": false, "nearest_neighbours_Å": {"Ti–Cl": 2.28, "Cs–Cl": 3.57}, "neighbours": {"Cs": "12 Cl at 3.57 to 3.69 Å [CsCl₁₂ anticuboctahedron]", "Ti": "6 Cl at 2.28 to 2.51 Å [TiCl₆ octahedron, uneven bonds, angles 82 to 98°]", "Cl1": "2 Ti at 2.49 Å (126° apart) and 2 Cs at 3.68 Å", "Cl2": "1 Ti at 2.28 Å and 2 Cs at 3.60 and 3.61 Å", "Cl3": "2 Ti at 2.49 and 2.51 Å (98° apart) and 2 Cs at 3.66 and 3.69 Å", "Cl4": "2 Ti at 2.43 and 2.47 Å (94° apart) and 1 Cs at 3.57 Å"}, "shortest_distances_of_other_pairs_Å": {"Ti–Ti": 3.58}, "lowest_mixture_of_other_formulas": [{"formula": "TiCl3", "space_group": "P-1", "share_of_atoms": 0.533, "formation_energy_eV_per_atom": -1.898, "structure_is_from": "the Materials Project"}, {"formula": "Cs3Ti2Cl9", "space_group": "Cmc2_1", "share_of_atoms": 0.467, "formation_energy_eV_per_atom": -2.166, "structure_is_from": "the Materials Project"}], "energy_above_that_mixture_meV_per_atom": -18}, "measured": ["Measured at an unlisted temperature: a = 7.008 Å, b = 6.226 Å, c = 12.000 Å and β = 92.18° (Zhang and Corbett, Zeitschrift für anorganische und allgemeine Chemie 580, 36, 1990; COD 1540763). The relaxed volume is 1.1% smaller. In the measured cell, the relaxed fractional coordinates put every atom within 0.05 Å of its measured place.", "Measured: volume 26.16 Å³/atom (diffraction)."], "notes_on_the_results": {"notes": ["DFT reaches this structure both by itself and after a learned potential has taken the relaxation's first steps. No distortion of lower symmetry was looked for, except any that an order of spins or orbitals brings, so the crystal may be unstable against one.", "The lowest orders lie so close that the rougher and the final runs rank them differently, so the kind of order isn't decided.", "Through its 6 Cl, Ti shares edges with 2 Ti, and a corner with 1 Ti (Ti–Cl–Ti 126°). That count leaves out Cs.", "Another structure of this formula, one from the Materials Project in space group P2_1/m, lies 8 meV per atom above the crystal.", "Occupations of the d shells' natural orbitals, out of 1 for each spin, with U = 1.4 eV on Ti: Ti, majority 0.98, 0.29, 0.21, 0.12 × 2 and minority 0.24, 0.20, 0.10 × 2, 0.06.", "The electrons with a U may settle in several states, and this is the lowest that a search found in this cell."]}, "run_times": {"relaxation_and_ground_state": ["r²SCAN+U+rVV10 single point, 34 runs (spin-polarised): from 8 s (40 atoms, 9 k-points, light settings) to 70 s (20 atoms, 96 k-points) on 16 vCPUs (AMD EPYC), summing to 12 min.", "r²SCAN+U+rVV10 single point (20 atoms, 18 k-points, light settings): 12 s on 4 vCPUs (AMD EPYC).", "r²SCAN+U+rVV10 search for the lowest filling of the orbitals, 2 runs (20 atoms, 9 k-points, spin-polarised, light settings): 3.4 to 6.0 min each on 4 vCPUs (AMD EPYC).", "r²SCAN+U+rVV10 search for the lowest filling of the orbitals (40 atoms, 4 k-points, spin-polarised, light settings): 27 s on 16 vCPUs (AMD EPYC).", "r²SCAN+U+rVV10 relaxation, 5 runs (spin-polarised): from 17 s (20 atoms, 18 k-points, 4 steps) to 40 s (40 atoms, 12 k-points, 6 steps) on 16 vCPUs (AMD EPYC), summing to 2.4 min.", "r²SCAN+U+rVV10 single point with band energies, 2 runs (40 atoms, 48 k-points, spin-polarised): 55 s (bands at 30 k-points) and 76 s (bands at 43 k-points) on 16 vCPUs (AMD EPYC).", "Together these used 5.3 vCPU-hours."]}}